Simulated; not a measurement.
{"formula": "CaCuScTeSe2", "space_group": "Cmcm", "property": "relaxed structure and formation energy", "method": {"name": "r²SCAN", "program": "dft", "known_error": "On compounds other than oxides and halides in our tests, it missed measured formation enthalpies by 0.06 eV per atom and volumes by 1.6% on average. Its competing phases and elements may have used any of our builds. Put on one zero, their energies agreed within 0.13 meV per atom in nine of ten, but about one magnetic run in fifty ended in another state."}, "notes": ["A learned potential took the relaxation's first steps, and DFT finished it. No distortion of lower symmetry was looked for, except any that an order of spins or orbitals brings, so the crystal may be unstable against one.", "The values with spin–orbit coupling rest on a further run, with no atom moved. All the others leave it out.", "The hull is built from a list of measured and predicted phases of these elements, in the same method. Most of those were relaxed by a learned potential and then loosely by DFT, which in a few left the potential's cell as it was.", "In our tests the cohesive energies of 22 transition metals missed by 0.4 eV per atom on average, and a compound carries its elements' errors in proportion.", "Our list of phases has no other structure of this formula, so none was compared.", "r²SCAN puts Cu's and Ag's filled d levels too high, so such a compound's gap is typically 0.6 to 1.1 eV too narrow, and can close."], "caution": "Some of these results are doubtful; see the notes after them.", "values": {"formation_energy_eV_per_atom": -1.487, "energy_above_hull_meV_per_atom": 61, "cohesive_energy_eV_per_atom": 4.37, "band_gap_eV": 0.57, "gap_is_direct": true, "least_direct_gap_eV": 0.57, "density_g_per_cm3": 5.04, "volume_Å3_per_atom": 23.85, "magnetic_order": "none", "formation_energy_with_spin_orbit_eV_per_atom": -1.482, "band_gap_with_spin_orbit_eV": 0.48, "least_direct_gap_with_spin_orbit_eV": 0.5, "dimensions_of_bonding": 3, "is_polar": false, "nearest_neighbours_Å": {"Cu–Se": 2.41, "Cu–Te": 2.58, "Sc–Se": 2.74, "Ca–Se": 3.01}, "neighbours": {"Ca": "4 Se at 3.01 Å and 2 Te at 3.20 Å [CaSe₄Te₂ trigonal prism]", "Cu": "2 Se at 2.41 Å and 2 Te at 2.58 Å [CuSe₂Te₂ tetrahedron, angles 100 to 112°]", "Sc": "4 Se at 2.74 Å and 2 Te at 2.99 Å [ScSe₄Te₂ octahedron]", "Te": "2 Cu at 2.58 Å (100° apart), 2 Sc at 2.99 Å and 2 Ca at 3.20 Å", "Se": "1 Cu at 2.41 Å, 2 Sc at 2.74 Å and 2 Ca at 3.01 Å"}, "shortest_distances_of_other_pairs_Å": {"Ca–Cu": 3.26, "Cu–Sc": 3.34, "Ca–Ca": 3.96, "Cu–Cu": 3.96, "Sc–Sc": 3.96, "Ca–Sc": 3.96}, "lowest_mixture_of_other_formulas": [{"formula": "Sc2Se3", "space_group": "Fddd", "share_of_atoms": 0.417, "formation_energy_eV_per_atom": -1.97, "structure_is_from": "the Materials Project"}, {"formula": "Cu7Te4", "space_group": "P-3m1", "share_of_atoms": 0.229, "formation_energy_eV_per_atom": -0.081, "structure_is_from": "OQMD"}, {"formula": "CaSe", "space_group": "Fm-3m", "share_of_atoms": 0.167, "formation_energy_eV_per_atom": -2.324, "structure_is_from": "the Materials Project"}, {"formula": "CaTe", "space_group": "Fm-3m", "share_of_atoms": 0.167, "formation_energy_eV_per_atom": -1.925, "structure_is_from": "the Materials Project"}, {"formula": "Cu", "share_of_atoms": 0.021}], "energy_above_that_mixture_meV_per_atom": 61}, "structure": {"cell": {"a": 3.955, "b": 13.538, "c": 10.691}, "sites": [["Ca", "4c", 0, 0.2161, 0.25], ["Cu", "4c", 0, 0.5243, 0.25], ["Sc", "4a", 0, 0, 0], ["Te", "4c", 0, 0.9018, 0.25], ["Se", "8f", 0, 0.3707, 0.5678]], "relaxed_in": "r²SCAN", "before_relaxation": {"source": "a calculated one from the Open Quantum Materials Database", "space_group": "Cmcm", "cell": {"a": 3.933, "b": 13.676, "c": 10.514}, "sites": [["Ca", "4c", 0, 0.2159, 0.25], ["Cu", "4c", 0, 0.5253, 0.25], ["Sc", "4a", 0, 0, 0], ["Te", "4c", 0, 0.9008, 0.25], ["Se", "8f", 0, 0.3686, 0.5648]]}}, "notes_on_the_results": {"notes": ["With a gap as narrow as this crystal's, r²SCAN can put the wrong valley lowest, as it does in Ge.", "Through its 2 Te and 4 Se, Ca shares faces with 2 Ca, edges with 3 Cu and 2 Sc, and corners with 2 Cu and 8 Sc. Through its 2 Te and 2 Se, Cu shares edges with 3 Ca and 4 Sc, and corners with 2 Ca and 2 Cu (Cu–Te–Cu 100°). Through its 2 Te and 4 Se, Sc shares edges with 2 Ca, 4 Cu and 2 Sc, and corners with 8 Ca and 2 Sc (Sc–Te–Sc 127°).", "The formation energy is relative to fcc Ca, fcc Cu, hcp Sc (ferromagnetic in r²SCAN, unlike the real metal; the moments lower that metal by about 40 meV per Sc atom), trigonal Te and trigonal Se.", "No moments survive from a start with parallel spins.", "The band gap is direct, at the zone-boundary point k = (0, 1, 0). Here k is in the reciprocal axes of the conventional cell."]}, "run_times": {"relaxation_and_ground_state": ["The learned potential PET-MAD, first guess at the structure, which DFT may not use (12 atoms): 10 s on 4 vCPUs (AMD EPYC).", "r²SCAN single point, 4 runs (12 atoms): from 13 s (81 k-points) to 25 s (192 k-points) on 4 vCPUs (AMD EPYC), summing to 80 s.", "r²SCAN relaxation (12 atoms, 80 k-points, 5 steps): 14 s on 16 vCPUs (AMD EPYC).", "r²SCAN single point with band energies (12 atoms, 96 k-points, bands at 99 k-points): 15 s on 16 vCPUs (AMD EPYC).", "r²SCAN single point with band energies (12 atoms, 96 k-points, bands at 8 k-points): 16 s on 4 vCPUs (AMD EPYC).", "r²SCAN+SOC single point with band energies (12 atoms, 81 k-points, bands at 8 k-points): 21 s on 16 vCPUs (AMD EPYC).", "Together these used 20 vCPU-minutes."]}}